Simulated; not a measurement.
{"material": "amorphous SiO₂/largely crystalline HfO₂ with an oxide layer of 50% Ta and 50% W, at 3.6×10¹⁴ cations/cm²", "family": "thinner and thicker dipole layers between amorphous silica and largely crystalline hafnia", "design": {"dopant": "W", "codopant": "Ta", "share": 50, "cations": 4}, "added_cations_1e14_per_cm2": {"Ta": 1.81, "W": 1.81}, "method": "Learned potentials made this structure. NEP89 quenched the two films, and PET-MAD relaxed them, and then, with every mass set to 25 u, melted the middle of the stack at 5000 K, held it at 3200 K for 4.5 ps, cooled it to 1400 K in 9 ps and then to 100 K, and relaxed it. r²SCAN at 500 eV (PAW, Γ point, dipole correction) then relaxed it for up to 12 steps, towards 0.12 eV/Å. Atoms tagged 0 stayed where the potentials put them, and those tagged 2 moved as one body. The undoped stacks' and crystalline oxides' values were calculated beforehand in the DFT code, with the same PAW files. A threshold shift is the vacuum step of a blank, which is the same stack with a layer of HfO₂, less this stack's. The blank's layer has as many cations as this one. What HSE06 adds to the blank is taken from a blank with eight. No cell was tested for whether bonds still join the silica to the hafnia.", "check_against_measurements": "At this dose the method failed its check. With La, Al and Y, mean shifts from the blank were 0.165 V off, where predicting no shift gives 0.166, though the three came out in the measured order. From the stack with no layer, which wasn't the check's zero, they were 0.05 V off. The measured values were interpolated or scaled from other doses, and the other elements and quantities are unchecked at this one. Measured with Ta alone, in other stacks: about +0.1 V from a cap of unknown dose (Sato et al., VLSI Symposium 2008). No measured shift was compared for W.", "limits": "There is no silicon channel, gate metal or fixed charge, and the layer was put at the interface by hand. The potentials have no explicit long-range electrostatics. PET-MAD's energies favour large dipoles more than r²SCAN's do, so it probably exaggerates differences between layers. The slab's free faces can set its gap. The melt's height is fixed by an assumed volume for each oxide, which the added thickness mostly repeats.", "note": "This is one small glass. Its step scatters from glass to glass by 0.6 to 1.2 V, depending on the layer, so only the mean of many is a prediction. A state's shares are as the DFT code divides it among the atoms, and another division would give other shares.", "zero_of_the_shifts": "The blank only adds HfO₂ to HfO₂, which should shift nothing, yet its vacuum step lies 0.21 ± 0.05 V from that of the stack with no layer, for an unknown cause. So the zero of these shifts is unsure by about that much, and those from the blank were mostly more negative than the measured ones. This layer's mean shift is negative from the blank and positive from the stack with no layer, so the calculation doesn't show which way it moves a threshold.", "threshold_shift_of_all_cells_V": {"mean": -0.165, "standard_error": 0.078, "cells": 126, "mean_from_the_stack_with_no_layer": 0.047}, "r2SCAN": {"vacuum_step_hafnia_less_silica_eV": -1.474, "slab_gap_eV": 3.267, "highest_filled_state_shares": {"O": 0.95, "Si": 0.0, "Hf": 0.05, "Ta": 0.0, "W": 0.0}, "lowest_empty_state_shares": {"O": 0.4, "Si": 0.01, "Hf": 0.06, "Ta": 0.0, "W": 0.54}, "threshold_shift_V": -0.097, "largest_force_left_eV_per_angstrom": 0.084, "dopants": {"Ta": {"effective_coordination_number": 4.45, "oxygen_bond_angstrom": 1.9, "share_of_its_oxygens_on_Si": 0.25, "share_of_its_oxygens_on_Hf": 0.62}, "W": {"effective_coordination_number": 4.3, "oxygen_bond_angstrom": 1.832, "share_of_its_oxygens_on_Si": 0.11, "share_of_its_oxygens_on_Hf": 0.89}}, "Si_O_Si_bridges": 45, "oxygens_on_one_Si": 6, "O_O_bonds": 0}, "structure_from_the_learned_potentials": {"cell_angstrom": [10.5, 10.5, 28.0], "elements": "O O O O O Si Si O O O O O O O Si O O Si O O O Si Si Si Si O O Si O O O Si O Si O O O O O O O Si O O O Si O Si O O Si Si O O Si O Si O O Si Si O O O Si O Si O O Si O Si Hf Hf Hf Hf Hf O O O O Hf O O Hf O Hf Hf Hf O O O O Hf O Hf O O O O O O O O O O O O O O O Hf Hf O Hf O Hf O O O Hf O Hf O O O O Hf O Hf O Hf Hf Hf O O O O O O O O O Hf O O O O O O O O Ta O W Ta O O W", "tags": "111011110011111000011110100010110000011011011000010000010010110001100001212121212122212122111222111222212211211212212212111122111111212212212211111111111111111", "positions_angstrom": [[2.787, 9.064, 12.386], [2.287, 7.724, 10.228], [2.111, 4.53, 9.859], [6.349, 4.383, 5.541], [7.025, 8.95, 9.094], [3.146, 7.701, 11.602], [1.63, 3.692, 11.189], [4.707, 7.708, 11.107], [3.03, 7.819, 5.893], [0.044, 4.913, 8.271], [10.238, 0.249, 9.829], [7.959, 4.231, 11.485], [8.272, 9.899, 11.344], [5.56, 5.283, 11.081], [3.531, 10.315, 13.084], [4.617, 9.996, 6.061], [5.6, 1.878, 5.547], [1.66, 4.864, 8.327], [2.139, 3.711, 7.295], [2.743, 6.534, 12.601], [7.347, 7.422, 11.175], [6.379, 3.926, 11.302], [2.461, 8.934, 9.172], [7.954, 4.515, 5.805], [5.938, 6.774, 10.633], [3.749, 8.804, 8.242], [10.024, 2.492, 7.227], [2.183, 3.877, 5.674], [6.158, 2.882, 10.071], [4.959, 3.397, 7.62], [6.882, 7.715, 18.005], [9.195, 3.283, 11.097], [3.728, 3.622, 5.244], [8.817, 10.15, 5.941], [9.662, 0.844, 5.209], [1.021, 2.878, 5.079], [1.15, 9.013, 8.24], [5.952, 3.668, 12.882], [6.193, 6.531, 9.044], [2.187, 6.271, 7.732], [0.059, 4.04, 11.463], [3.054, 1.18, 10.609], [5.723, 0.973, 8.02], [9.468, 8.341, 9.61], [2.566, 10.316, 9.96], [6.803, 7.678, 8.092], [1.872, 5.429, 5.266], [10.202, 9.527, 8.724], [5.679, 7.827, 6.923], [4.008, 0.836, 11.9], [5.149, 3.364, 5.992], [10.038, 2.383, 5.599], [9.385, 9.998, 7.442], [8.171, 4.303, 7.42], [5.798, 0.552, 6.438], [3.848, 2.03, 9.517], [9.48, 3.697, 8.168], [8.848, 3.365, 5.059], [9.06, 1.832, 11.759], [4.233, 8.568, 6.728], [8.044, 8.65, 10.355], [9.094, 3.009, 9.526], [7.244, 10.468, 6.058], [8.555, 5.945, 5.288], [9.135, 7.288, 6.008], [1.757, 2.092, 10.936], [5.243, 2.327, 8.808], [8.223, 7.359, 7.367], [0.26, 7.228, 6.185], [1.817, 6.752, 6.221], [8.934, 8.699, 5.206], [9.6, 0.357, 11.334], [0.954, 1.323, 22.505], [2.464, 3.234, 17.557], [3.548, 3.074, 21.42], [10.34, 8.378, 18.716], [8.796, 6.574, 21.397], [1.47, 5.041, 18.386], [2.432, 4.822, 21.125], [6.702, 4.7, 18.289], [7.677, 4.824, 21.112], [10.346, 3.544, 15.658], [4.919, 3.078, 22.894], [7.361, 10.068, 22.93], [6.213, 1.322, 22.516], [9.19, 8.606, 17.008], [3.549, 6.575, 21.417], [4.807, 7.966, 15.194], [8.794, 10.073, 21.396], [2.105, 3.071, 22.941], [1.413, 9.839, 15.949], [1.808, 8.165, 18.508], [2.37, 3.962, 12.575], [6.214, 4.823, 22.514], [10.163, 3.073, 22.872], [0.958, 4.821, 22.507], [1.746, 3.877, 15.644], [8.445, 0.734, 17.111], [3.704, 4.828, 17.231], [4.958, 1.33, 20.935], [4.959, 8.324, 20.933], [7.362, 6.574, 22.928], [2.104, 6.574, 22.934], [3.73, 9.936, 19.288], [7.678, 8.323, 21.109], [10.205, 1.327, 20.915], [3.646, 3.206, 19.254], [9.038, 3.064, 19.314], [10.206, 8.327, 20.917], [0.349, 2.739, 17.524], [10.276, 1.686, 14.884], [6.215, 8.321, 22.512], [4.872, 4.759, 18.863], [7.362, 3.075, 22.93], [0.957, 8.324, 22.505], [5.647, 6.291, 16.052], [3.547, 10.077, 21.416], [4.918, 10.077, 22.888], [2.373, 0.655, 13.87], [2.103, 10.074, 22.938], [2.338, 5.265, 14.045], [9.315, 6.586, 19.153], [9.724, 1.24, 18.681], [3.029, 1.433, 17.114], [10.164, 6.575, 22.871], [4.918, 6.575, 22.893], [0.771, 0.0, 18.551], [5.107, 8.535, 18.875], [4.042, 6.639, 19.124], [2.544, 6.629, 17.392], [9.247, 4.784, 16.873], [10.063, 4.74, 18.76], [8.795, 3.074, 21.397], [2.519, 10.12, 17.623], [2.43, 1.326, 21.122], [10.206, 4.822, 20.919], [7.1, 4.38, 15.329], [2.433, 8.327, 21.124], [4.956, 4.828, 20.934], [5.587, 6.6, 13.639], [10.162, 10.079, 22.87], [7.677, 1.323, 21.119], [2.996, 6.863, 15.359], [7.4, 5.954, 16.931], [0.243, 5.544, 14.444], [0.548, 6.947, 16.843], [8.277, 6.838, 15.254], [4.138, 4.383, 14.698], [4.565, 9.632, 14.11], [4.024, 8.502, 17.066], [8.903, 9.906, 19.256], [10.322, 8.731, 14.303], [0.661, 0.078, 14.369], [6.311, 10.126, 18.454], [5.759, 4.916, 14.274], [10.052, 7.185, 15.259], [0.123, 10.483, 12.508], [6.612, 9.215, 15.832], [7.579, 9.601, 17.262]]}, "structure_after_r2SCAN": {"cell_angstrom": [10.5, 10.5, 28.0], "elements": "O O O O O Si Si O O O O O O O Si O O Si O O O Si Si Si Si O O Si O O O Si O Si O O O O O O O Si O O O Si O Si O O Si Si O O Si O Si O O Si Si O O O Si O Si O O Si O Si Hf Hf Hf Hf Hf O O O O Hf O O Hf O Hf Hf Hf O O O O Hf O Hf O O O O O O O O O O O O O O O Hf Hf O Hf O Hf O O O Hf O Hf O O O O Hf O Hf O Hf Hf Hf O O O O O O O O O Hf O O O O O O O O Ta O W Ta O O W", "tags": "111011110011111000011110100010110000011011011000010000010010110001100001212121212122212122111222111222212211211212212212111122111111212212212211111111111111111", "positions_angstrom": [[2.783, 8.96, 12.409], [2.289, 7.668, 10.22], [2.141, 4.483, 9.839], [6.349, 4.383, 5.541], [7.018, 8.947, 9.102], [3.13, 7.599, 11.607], [1.701, 3.626, 11.168], [4.699, 7.616, 11.136], [3.03, 7.819, 5.893], [0.044, 4.913, 8.271], [10.261, 0.224, 9.851], [8.037, 4.19, 11.495], [8.29, 9.88, 11.359], [5.641, 5.224, 11.076], [3.605, 10.166, 13.099], [4.617, 9.996, 6.061], [5.6, 1.878, 5.547], [1.66, 4.864, 8.327], [2.139, 3.711, 7.295], [2.732, 6.432, 12.61], [7.35, 7.41, 11.17], [6.463, 3.872, 11.282], [2.46, 8.896, 9.178], [7.954, 4.515, 5.805], [5.954, 6.732, 10.638], [3.749, 8.804, 8.242], [10.024, 2.492, 7.227], [2.183, 3.877, 5.674], [6.234, 2.86, 10.032], [4.959, 3.397, 7.62], [7.033, 7.434, 18.015], [9.276, 3.244, 11.105], [3.728, 3.622, 5.244], [8.817, 10.15, 5.941], [9.662, 0.844, 5.209], [1.021, 2.878, 5.079], [1.15, 9.013, 8.24], [6.044, 3.545, 12.845], [6.193, 6.526, 9.042], [2.187, 6.271, 7.732], [0.142, 3.995, 11.479], [3.104, 1.11, 10.645], [5.723, 0.973, 8.02], [9.462, 8.338, 9.601], [2.592, 10.259, 9.993], [6.803, 7.678, 8.092], [1.872, 5.429, 5.266], [10.202, 9.527, 8.724], [5.679, 7.827, 6.923], [4.058, 0.708, 11.922], [5.149, 3.364, 5.992], [10.038, 2.383, 5.599], [9.385, 9.998, 7.442], [8.171, 4.303, 7.42], [5.798, 0.552, 6.438], [3.906, 1.993, 9.582], [9.48, 3.697, 8.168], [8.848, 3.365, 5.059], [9.157, 1.797, 11.782], [4.233, 8.568, 6.728], [8.044, 8.644, 10.357], [9.147, 2.992, 9.533], [7.244, 10.468, 6.058], [8.555, 5.945, 5.288], [9.135, 7.288, 6.008], [1.797, 2.019, 10.943], [5.26, 2.324, 8.81], [8.223, 7.359, 7.367], [0.26, 7.228, 6.185], [1.817, 6.752, 6.221], [8.934, 8.699, 5.206], [9.646, 0.301, 11.369], [1.135, 1.004, 22.538], [2.622, 2.958, 17.551], [3.73, 2.755, 21.453], [10.5, 8.065, 18.743], [8.978, 6.255, 21.43], [1.62, 4.754, 18.413], [2.613, 4.503, 21.158], [6.831, 4.433, 18.299], [7.858, 4.506, 21.145], [10.493, 3.286, 15.698], [5.1, 2.759, 22.926], [7.543, 9.749, 22.963], [6.395, 1.003, 22.549], [9.342, 8.312, 17.022], [3.731, 6.256, 21.45], [4.919, 7.751, 15.181], [8.976, 9.754, 21.429], [2.287, 2.752, 22.974], [1.586, 9.557, 15.937], [1.966, 7.869, 18.555], [2.509, 3.861, 12.525], [6.395, 4.504, 22.546], [10.345, 2.754, 22.905], [1.139, 4.502, 22.54], [1.882, 3.651, 15.66], [8.591, 0.438, 17.153], [3.868, 4.557, 17.252], [5.14, 1.011, 20.968], [5.14, 8.005, 20.966], [7.544, 6.255, 22.961], [2.286, 6.255, 22.967], [3.885, 9.628, 19.313], [7.859, 8.004, 21.142], [10.387, 1.008, 20.948], [3.781, 2.911, 19.271], [9.209, 2.75, 19.348], [10.388, 8.008, 20.95], [0.51, 2.476, 17.557], [10.412, 1.42, 14.961], [6.396, 8.002, 22.545], [5.01, 4.456, 18.895], [7.543, 2.756, 22.963], [1.139, 8.006, 22.538], [5.778, 6.076, 16.037], [3.728, 9.758, 21.449], [5.099, 9.758, 22.921], [2.471, 0.508, 13.917], [2.284, 9.755, 22.97], [2.432, 5.097, 14.042], [9.478, 6.278, 19.196], [9.873, 0.93, 18.707], [3.18, 1.149, 17.14], [10.346, 6.256, 22.904], [5.099, 6.256, 22.926], [0.918, -0.303, 18.543], [5.246, 8.23, 18.901], [4.194, 6.335, 19.166], [2.688, 6.343, 17.418], [9.377, 4.508, 16.908], [10.216, 4.435, 18.788], [8.976, 2.755, 21.43], [2.669, 9.831, 17.633], [2.612, 1.007, 21.155], [10.387, 4.503, 20.952], [7.165, 4.12, 15.351], [2.614, 8.008, 21.157], [5.138, 4.509, 20.967], [5.666, 6.412, 13.639], [10.343, 9.76, 22.903], [7.859, 1.004, 21.152], [3.131, 6.632, 15.374], [7.516, 5.667, 16.925], [0.378, 5.337, 14.477], [0.703, 6.669, 16.877], [8.422, 6.561, 15.271], [4.233, 4.175, 14.69], [4.636, 9.421, 14.094], [4.17, 8.222, 17.092], [9.065, 9.589, 19.283], [10.44, 8.492, 14.289], [0.783, -0.162, 14.382], [6.465, 9.821, 18.507], [5.849, 4.728, 14.292], [10.182, 6.978, 15.305], [0.154, 10.362, 12.538], [6.748, 8.983, 15.862], [7.718, 9.313, 17.302]]}, "run_times": ["melt and quench of 2 cells with the learned potential PET-MAD, 64 runs (159 atoms): 2,509 to 5,052 s each on 4 vCPUs (AMD EPYC, Intel Xeon).", "r²SCAN relaxation, 128 runs (159 atoms): 104 to 680 s each on 16 vCPUs (AMD EPYC, Intel Xeon).", "HSE06 single point, 4 runs (159 atoms): 399 to 726 s each on 16 vCPUs (AMD EPYC)."]}